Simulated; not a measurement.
{"formula": "BaSr2Ge3O9", "space_group": "P-1", "property": "lattice thermal conductivity", "of": {"temperature_K": 300}, "method": {"name": "the phonons' Boltzmann equation with three-phonon, four-phonon and isotope scattering, and wave-like tunnelling between branches, on forces from r²SCAN", "program": "The DFT code, phono3py 4.13 and FourPhonon 1.3, with our own scripts for the force constants", "known_error": "In our test of r²SCAN near 300 K on 44 crystals that are bonded in three dimensions, it lay typically 13% above single crystals' measured values and 50% above polycrystals', and one in ten was off by a factor of 2."}, "notes": ["The crystal is taken as perfectly ordered, and any mixing of its elements on one kind of site, as in a solid solution, would usually lower the conductivity, and greatly if their masses differ widely.", "The conductivity is a mean over directions, for the perfect lattice as it is at 0 K, whether or not that survives to this temperature.", "The force constants were fitted to the forces in 142 randomly displaced supercells, with Born charges found by perturbation theory with r²SCAN.", "The strongest bonds set the cubic forces' share, which says little of a loosely held atom.", "The carriers' medians are weighted by the heat that each mode carries, and that of the free path needn't be the product of the other two. These medians follow whichever modes still carry the heat, so more scattering can raise them.", "Branches are counted from the lowest at each wavevector.", "The phonons' mesh has 245 wavevectors, and a listed mode's share of the heat is that of all its equivalent wavevectors together. The modes nearest Γ also stand for the longer waves that the mesh misses, so their shares, and those of the lowest frequencies, depend on the mesh.", "Tunnelling between branches is in the conductivity, and is left out of the shares of the heat and of the medians.", "An element's sites are numbered in the order in which the structure lists them.", "Wavevectors q are in the reciprocal axes of the conventional cell.", "The remaining notes are on the crystal's structure and ground state.", "The gap in r²SCAN is typically 20 to 30% too narrow, by our tests."], "structure": {"cell": {"a": 7.096, "b": 7.099, "c": 10.084, "alpha": 70.09, "beta": 82.9, "gamma": 76.97}, "sites": [["Ba", "2i", 0.0629, 0.1913, 0.1487], ["Sr", "2i", 0.2653, 0.7451, 0.4965], ["Sr", "2i", 0.433, 0.5642, 0.1699], ["Ge", "2i", 0.0951, 0.3472, 0.7849], ["Ge", "2i", 0.2284, 0.2225, 0.5169], ["Ge", "2i", 0.4412, 0.9821, 0.8024], ["O", "2i", 0.0323, 0.3049, 0.6322], ["O", "2i", 0.1002, 0.599, 0.1056], ["O", "2i", 0.1167, 0.1473, 0.4077], ["O", "2i", 0.2257, 0.0975, 0.884], ["O", "2i", 0.234, 0.5308, 0.7472], ["O", "2i", 0.3515, 0.9864, 0.6408], ["O", "2i", 0.3753, 0.3979, 0.4452], ["O", "2i", 0.3795, 0.8746, 0.239], ["O", "2i", 0.4765, 0.2624, 0.0906]], "relaxed_in": "r²SCAN", "starting_structure": "a calculated one from the Open Quantum Materials Database"}, "values": {"conductivity_W_per_m_K": 1.6, "conductivity_by_axis_W_per_m_K": {"a": 1.6, "b": 1.5, "c": 1.6}, "principal_conductivities_W_per_m_K": [1.4, 1.6, 1.8], "isotopically_pure_conductivity_W_per_m_K": 1.6, "conductivity_in_100_nm_grains_W_per_m_K": 1.3, "conductivity_by_axis_within_one_100_nm_grain_W_per_m_K": {"a": 1.2, "b": 1.2, "c": 1.3}, "frequency_below_which_heat_is_carried_in_100_nm_grains_cm-1": {"50%": 50, "90%": 200}, "percent_of_heat_by_the_lowest_three_branches_in_100_nm_grains": 53, "lattice_thermal_diffusivity_mm2_per_s": 0.76, "isochoric_heat_capacity_MJ_per_m3_K": 2.07, "heat_carriers": {"median_free_path_nm": 20, "median_speed_km_per_s": 2.3, "median_lifetime_ps": 8.1, "percent_of_heat_capacity_that_carries_half_the_heat": 0.47}, "frequency_below_which_heat_is_carried_cm-1": {"50%": 38, "90%": 144}, "percent_of_heat_by_frequency_cm-1": {"0 to 50": 62, "50 to 100": 22, "100 to 150": 7, "150 to 200": 2, "200 to 250": 1, "250 to 300": 1, "300 to 350": 2, "over 350": 4}, "percent_of_heat_by_branch": {"1": 22, "2": 28, "3": 14, "4": 3, "5": 4, "6": 3, "7 to 90": 27}, "modes_that_carry_the_most_heat": [{"branch": 2, "at": "q = (0, 1/7, 0)", "equivalent_wavevectors": 2, "frequency_cm-1": 21, "speed_km_per_s": 3.2, "lifetime_ps": 39, "percent_of_heat": 4.1}, {"branch": 2, "at": "q = (1/7, 0, 0)", "equivalent_wavevectors": 2, "frequency_cm-1": 19, "speed_km_per_s": 2.6, "lifetime_ps": 46, "percent_of_heat": 3.3}, {"branch": 2, "at": "q = (0, 0, 1/5)", "equivalent_wavevectors": 2, "frequency_cm-1": 17, "speed_km_per_s": 2.4, "lifetime_ps": 48, "percent_of_heat": 2.9}, {"branch": 3, "at": "q = (0, 1/7, 0)", "equivalent_wavevectors": 2, "frequency_cm-1": 35, "speed_km_per_s": 4.3, "lifetime_ps": 14, "percent_of_heat": 2.8}, {"branch": 1, "at": "q = (1/7, 0, 0)", "equivalent_wavevectors": 2, "frequency_cm-1": 15, "speed_km_per_s": 2.3, "lifetime_ps": 48, "percent_of_heat": 2.7}, {"branch": 3, "at": "q = (1/7, 0, 0)", "equivalent_wavevectors": 2, "frequency_cm-1": 34, "speed_km_per_s": 4.3, "lifetime_ps": 13, "percent_of_heat": 2.5}, {"branch": 3, "at": "q = (0, 0, 1/5)", "equivalent_wavevectors": 2, "frequency_cm-1": 37, "speed_km_per_s": 4.8, "lifetime_ps": 9.3, "percent_of_heat": 2.2}, {"branch": 2, "at": "q = (0, 1/7, 1/5)", "equivalent_wavevectors": 2, "frequency_cm-1": 25, "speed_km_per_s": 3.2, "lifetime_ps": 20, "percent_of_heat": 2.1}], "heat_capacity_weighted_anharmonic_linewidth_percent_of_frequency": 2.8, "cubic_forces_at_classical_thermal_displacements_percent_of_harmonic": 16, "four_phonon_percent_of_heat_carrying_phonons_scattering": 10, "tunnelling_percent_of_conductivity": 22}, "ground_state": {"method": "r²SCAN", "program": "dft", "energy_above_hull_meV_per_atom": 0, "magnetic_order": "none"}, "notes_on_the_results": {"notes": ["The direction of the lowest principal value lies 40° from b.", "The conductivity would be 10% higher without four-phonon scattering, and unchanged in the relaxation-time approximation.", "Our own correction for the longest sound waves, which phono3py's mesh samples poorly, gives 14% of the conductivity.", "The grains' walls are taken to scatter every phonon. The conductivity in grains includes 0.35 W/(m K) of tunnelling, which was calculated again with the walls' scattering added to the modes' widths. The values by axis within one grain include tunnelling.", "Tunnelling isn't calculated again for the mean values without four-phonon scattering and with one isotope of each element, but is held at 0.35 W/(m K).", "By the fitted force constants, the lowest optical mode at Γ is 48 cm⁻¹, moving the atoms mostly along a, with 82% of its kinetic energy on Ba; and the lowest mode of the waves that double the cell, at q = (0, 0, 1/2), is 30 cm⁻¹, moving the atoms mostly along a, with 31% of its kinetic energy on Ge (14% on Ge2 and 10% on Ge1), 27% on Sr (18% on Sr1), 23% on Ba and 19% on O. Under 40 cm⁻¹ the fit can be off by tens of cm⁻¹, and can hide a weak instability. A mode can be low because its atoms are heavy, so these shares needn't show which atom is held most loosely.", "A separate calculation of its harmonic spectrum, by frozen waves, found no imaginary mode at its own wavevectors."]}, "run_times": {"this_property": ["Drawing of randomly displaced supercells: 6 s on 4 vCPUs (Intel Xeon).", "r²SCAN single point, 146 runs: from 6 s (90 atoms, 2 k-points) to 1.9 min (150 atoms, 4 k-points) on 16 vCPUs, summing to 52 min.", "r²SCAN DFPT permittivity and Born charges with their ground state (30 atoms, 24 k-points, further k-points of its own for the field's response): 64 s on 16 vCPUs (Intel Xeon).", "phono3py and FourPhonon, phonon Boltzmann transport with three-phonon scattering and randomly sampled four-phonon processes, after a fit of force constants to given forces (30 atoms, 245 three-phonon q-points): 25 min on 32 vCPUs (AMD EPYC).", "Together these used 27 vCPU-hours."]}}